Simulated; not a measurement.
{"formula": "Ca2Au4Al3Ge", "space_group": "P-4m2", "property": "relaxed structure and formation energy", "method": {"name": "r²SCAN", "program": "our DFT code", "known_error": "On alloys and other crystals with few anions or none in our tests, it missed measured formation enthalpies by 0.05 eV per atom and volumes by 1.5% on average. Its competing phases and elements may have used any of our builds. Put on one zero, their energies agreed within 0.13 meV per atom in nine of ten, but about one magnetic run in fifty ended in another state."}, "notes": ["A learned potential took the relaxation's first steps, and DFT finished it. No distortion of lower symmetry was looked for, except any that an order of spins or orbitals brings, so the crystal may be unstable against one.", "The values with spin–orbit coupling rest on a further run, with no atom moved. All the others leave it out. In our tests on six compounds, our DFT code and VASP differed by 0.01 eV per atom on average in the coupling's effect on the formation energy.", "The hull is built from a list of measured and predicted phases of these elements, in the same method. Most of those were relaxed by a learned potential and then loosely by DFT, which in a few left the potential's cell as it was.", "In our tests the cohesive energies of 22 transition metals missed by 0.4 eV per atom on average, and a compound carries its elements' errors in proportion.", "The states at the Fermi level are averaged over about 0.1 eV.", "A label such as Au1 counts that element's sites, in the structure's order.", "The formation energy is relative to fcc Ca, fcc Au, fcc Al and diamond Ge.", "Our list of phases has no other structure of this formula, so none was compared."], "values": {"formation_energy_eV_per_atom": -0.619, "energy_above_hull_meV_per_atom": 61, "cohesive_energy_eV_per_atom": 3.87, "band_gap_eV": 0.0, "states_at_fermi_level_per_eV_per_atom": 0.36, "unenhanced_sommerfeld_coefficient_mJ_per_K2_per_mol_of_atoms": 0.85, "density_g_per_cm3": 8.41, "volume_Å3_per_atom": 20.17, "magnetic_order": "none", "formation_energy_with_spin_orbit_eV_per_atom": -0.647, "band_gap_with_spin_orbit_eV": 0.0, "states_at_fermi_level_with_spin_orbit_per_eV_per_atom": 0.36, "dimensions_of_bonding": 3, "is_polar": false, "nearest_neighbours_Å": {"Au–Al": 2.5, "Au–Ge": 2.63, "Ca–Au": 3.3}, "neighbours": {"Ca": "8 Au (4 at 3.30 and 4 at 3.43 Å), 6 Al (4 at 3.35 and 2 at 3.44 Å) and 2 Ge at 3.44 Å", "Au1 and Au2": "4 Al at 2.56 Å, 4 Au at 3.08 Å and 4 Ca at 3.43 Å [distorted cuboctahedron]", "Au3": "3 Al (1 at 2.50 and 2 at 2.63 Å), 2 Ge at 2.63 Å and 4 Ca at 3.30 Å", "Al1": "4 Au at 2.63 Å, 4 Ge at 3.08 Å and 4 Ca at 3.44 Å [distorted cuboctahedron]", "Al2": "5 Au (1 at 2.50 and 4 at 2.56 Å) and 4 Ca at 3.35 Å", "Ge": "4 Au at 2.63 Å, 4 Al at 3.08 Å and 4 Ca at 3.44 Å [distorted cuboctahedron]"}, "lowest_mixture_of_other_formulas": [{"formula": "Ca4Au9Al13", "space_group": "P-6m2", "share_of_atoms": 0.3, "formation_energy_eV_per_atom": -0.639, "structure_is_by_analogy": true}, {"formula": "CaAuGe", "space_group": "Pnma", "share_of_atoms": 0.3, "formation_energy_eV_per_atom": -0.788, "structure_is_from": "the Materials Project"}, {"formula": "Ca2Au6Al3", "space_group": "R-3c", "share_of_atoms": 0.296, "formation_energy_eV_per_atom": -0.683, "structure_is_from": "OQMD"}, {"formula": "AuAl2", "space_group": "Fm-3m", "share_of_atoms": 0.104, "formation_energy_eV_per_atom": -0.483, "structure_is_from": "the Materials Project"}], "energy_above_that_mixture_meV_per_atom": 61}, "structure": {"cell": {"a": 4.358, "c": 10.621}, "sites": [["Ca", "2g", 0, 0.5, 0.2499], ["Au", "1a", 0, 0, 0], ["Au", "1b", 0.5, 0.5, 0], ["Au", "2g", 0, 0.5, 0.6379], ["Al", "1c", 0.5, 0.5, 0.5], ["Al", "2g", 0, 0.5, 0.8731], ["Ge", "1d", 0, 0, 0.5]], "relaxed_in": "r²SCAN", "before_relaxation": {"source": "a calculated one from the Alexandria database", "space_group": "P-4m2", "cell": {"a": 4.379, "c": 10.805}, "sites": [["Ca", "2g", 0, 0.5, 0.2499], ["Au", "1a", 0, 0, 0], ["Au", "1b", 0.5, 0.5, 0], ["Au", "2g", 0, 0.5, 0.6402], ["Al", "1c", 0.5, 0.5, 0.5], ["Al", "2g", 0, 0.5, 0.8722], ["Ge", "1d", 0, 0, 0.5]]}}, "notes_on_the_results": {"notes": ["No lower state came from starting with parallel spins."]}, "run_times": {"relaxation_and_ground_state": ["The learned potential PET-MAD, first guess at the structure, which DFT may not use (10 atoms): 12 s on 4 vCPUs (AMD EPYC).", "Our DFT code, r²SCAN single point, 5 runs (10 atoms): from 12 s (192 k-points, light settings) to 26 s (432 k-points) on 4 vCPUs (AMD EPYC), summing to 1.7 min.", "Our DFT code, r²SCAN relaxation, 2 runs (10 atoms, 5 steps): 11 s (196 k-points) and 16 s (432 k-points) on 16 vCPUs (AMD EPYC).", "Our DFT code, r²SCAN single point with band energies (10 atoms, 256 k-points, bands at 121 k-points): 16 s on 16 vCPUs (AMD EPYC).", "Our DFT code, r²SCAN single point with density of states (10 atoms, 147 k-points, 1,176-point k-mesh for the density of states): 17 s on 16 vCPUs (AMD EPYC).", "Our DFT code, r²SCAN+SOC single point with density of states (10 atoms, 147 k-points, 1,176-point k-mesh for the density of states): 40 s on 16 vCPUs (AMD EPYC).", "Together these used 34 vCPU-minutes."]}}